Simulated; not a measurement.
{"material": "amorphous SiO₂/largely crystalline HfO₂ with an oxide layer of Ge, at 10.9×10¹⁴ cations/cm²", "family": "thinner and thicker dipole layers between amorphous silica and largely crystalline hafnia", "design": {"dopant": "Ge", "codopant": null, "share": 50, "cations": 12}, "added_cations_1e14_per_cm2": {"Ge": 10.88}, "method": "Learned potentials made this structure. NEP89 quenched the two films, and PET-MAD relaxed them, and then, with every mass set to 25 u, melted the middle of the stack at 5000 K, held it at 3200 K for 4.5 ps, cooled it to 1400 K in 9 ps and then to 100 K, and relaxed it. r²SCAN at 500 eV (PAW, Γ point, dipole correction) then relaxed it for up to 12 steps, towards 0.12 eV/Å. Atoms tagged 0 stayed where the potentials put them, and those tagged 2 moved as one body. The undoped stacks' and crystalline oxides' values were calculated beforehand in the DFT code, with the same PAW files. A threshold shift is the vacuum step of a blank, which is the same stack with a layer of HfO₂, less this stack's. The blank's layer has as many cations as this one. What HSE06 adds to the blank is taken from a blank with eight. No cell was tested for whether bonds still join the silica to the hafnia.", "check_against_measurements": "At this dose the method failed its check. With La, Al and Y, mean shifts from the blank were 0.37 V off, where predicting no shift gives 0.29, though the three came out in the measured order. From the stack with no layer, which wasn't the check's zero, they were 0.20 V off. The measured values were interpolated or scaled from other doses, and the other elements and quantities are unchecked at this one. No measured shift was compared for Ge.", "limits": "There is no silicon channel, gate metal or fixed charge, and the layer was put at the interface by hand. The potentials have no explicit long-range electrostatics. PET-MAD's energies favour large dipoles more than r²SCAN's do, so it probably exaggerates differences between layers. The slab's free faces can set its gap. The melt's height is fixed by an assumed volume for each oxide, which the added thickness mostly repeats.", "note": "This is one small glass. Its step scatters from glass to glass by 0.6 to 1.2 V, depending on the layer, so only the mean of many is a prediction. A state's shares are as the DFT code divides it among the atoms, and another division would give other shares.", "zero_of_the_shifts": "The blank only adds HfO₂ to HfO₂, which should shift nothing, yet its vacuum step lies 0.41 ± 0.05 V from that of the stack with no layer, for an unknown cause. So the zero of these shifts is unsure by about that much, and those from the blank were mostly more negative than the measured ones. This layer's mean shift is negative from the blank and positive from the stack with no layer, so the calculation doesn't show which way it moves a threshold.", "threshold_shift_of_all_cells_V": {"mean": -0.323, "standard_error": 0.074, "cells": 127, "mean_from_the_stack_with_no_layer": 0.088}, "r2SCAN": {"vacuum_step_hafnia_less_silica_eV": -1.794, "slab_gap_eV": 3.589, "highest_filled_state_shares": {"O": 0.95, "Si": 0.0, "Hf": 0.05, "Ge": 0.0}, "lowest_empty_state_shares": {"O": 0.6, "Si": 0.01, "Hf": 0.05, "Ge": 0.33}, "threshold_shift_V": -0.183, "largest_force_left_eV_per_angstrom": 0.091, "dopants": {"Ge": {"effective_coordination_number": 3.97, "oxygen_bond_angstrom": 1.749, "share_of_its_oxygens_on_Si": 0.13, "share_of_its_oxygens_on_Hf": 0.3}}, "Si_O_Si_bridges": 46, "oxygens_on_one_Si": 4, "O_O_bonds": 0}, "structure_from_the_learned_potentials": {"cell_angstrom": [10.5, 10.5, 31.0], "elements": "O O Si O Si O O O O O Si Si O O O O O O O Si O O Si O O O O O Si O O O O Si O Si O Si O O Si O O O Si O O O Si O Si Si Si Si Si O O O O O O O O O Si Si Si Si O Si O Si Hf O O O Hf Hf O O O O O O Hf Hf O O O O O O O O O O O O O O O Hf Hf O O Hf Hf O O Hf Hf O O O Hf O O Hf Hf Hf O Hf O O O O O Hf O O Hf Hf O Hf O O O O Hf Hf O O Hf Hf O O O O O O Ge O O O Ge Ge Ge Ge Ge O O O Ge Ge O O O Ge O Ge O O O O O O Ge O Ge O", "tags": "000100110111100000111011001101010000010101100100101111111100111110000000112212212121222121111221222222112111122221221122112121122211211112121112111111111111111111111111111111111111", "positions_angstrom": [[3.497, 2.172, 6.563], [4.709, 10.22, 8.89], [0.591, 2.062, 8.924], [7.472, 2.581, 9.582], [2.102, 1.363, 6.573], [1.678, 7.81, 5.465], [0.644, 2.091, 10.535], [3.688, 3.961, 12.485], [9.574, 1.588, 8.581], [8.457, 0.498, 10.832], [7.013, 4.044, 10.023], [9.529, 5.21, 11.659], [5.754, 3.859, 11.002], [1.025, 2.388, 5.907], [9.637, 4.157, 6.656], [4.038, 8.484, 6.117], [7.383, 0.137, 8.532], [5.687, 0.768, 6.723], [2.981, 9.719, 12.189], [4.795, 4.896, 11.781], [10.362, 5.906, 10.432], [10.448, 8.305, 9.198], [4.548, 1.058, 9.904], [8.149, 4.749, 10.928], [1.365, 6.654, 7.845], [8.922, 6.267, 8.276], [8.578, 7.774, 10.687], [2.36, 7.79, 10.103], [2.509, 8.99, 6.223], [8.626, 9.312, 12.848], [2.26, 10.498, 5.697], [3.422, 1.821, 10.816], [4.19, 7.248, 8.493], [8.236, 1.189, 9.4], [9.948, 6.637, 5.93], [6.011, 10.142, 7.864], [7.526, 5.428, 6.236], [3.905, 7.289, 10.086], [5.747, 3.474, 6.637], [5.312, 0.299, 11.147], [4.978, 2.168, 7.177], [0.406, 8.417, 12.092], [10.295, 3.919, 12.268], [4.911, 2.234, 8.82], [9.001, 5.64, 6.784], [4.821, 8.233, 11.035], [5.216, 6.1, 6.597], [1.629, 1.094, 8.121], [0.388, 2.392, 12.117], [0.963, 3.523, 8.284], [4.601, 9.549, 11.949], [9.521, 7.028, 9.575], [5.743, 0.699, 13.831], [3.381, 2.363, 12.378], [9.323, 8.006, 12.148], [4.059, 5.812, 10.681], [5.724, 5.821, 12.763], [1.828, 2.215, 12.855], [6.573, 4.87, 8.69], [2.074, 9.091, 7.775], [7.211, 1.025, 13.184], [4.498, 1.654, 13.34], [9.842, 1.33, 12.786], [7.0, 4.562, 14.979], [8.526, 0.413, 12.446], [6.244, 4.941, 7.083], [4.938, 7.596, 7.125], [1.471, 7.997, 8.771], [6.199, 8.6, 7.397], [1.042, 6.544, 6.246], [1.518, 5.007, 5.962], [0.704, 3.779, 6.682], [9.813, 8.872, 21.422], [6.704, 2.198, 20.465], [6.302, 6.467, 23.72], [9.802, 3.944, 23.53], [6.027, 3.814, 21.449], [8.052, 5.352, 24.012], [8.048, 9.231, 25.466], [5.099, 6.746, 17.855], [6.302, 3.943, 23.528], [8.001, 4.754, 21.854], [2.802, 6.466, 23.722], [2.244, 10.206, 17.203], [4.551, 5.353, 24.012], [1.05, 0.104, 23.998], [8.055, 6.792, 25.532], [8.091, 10.214, 21.737], [9.801, 1.224, 23.712], [3.308, 8.329, 19.203], [9.425, 9.731, 19.528], [1.752, 3.124, 19.648], [4.52, 5.145, 21.874], [4.549, 9.232, 25.47], [4.552, 6.791, 25.535], [1.057, 5.108, 21.796], [6.299, 9.195, 23.517], [4.55, 3.978, 25.481], [9.802, 6.47, 23.71], [4.549, 1.536, 25.527], [9.802, 9.198, 23.515], [6.302, 7.942, 25.103], [4.672, 6.556, 19.868], [4.592, 10.3, 21.87], [2.802, 9.193, 23.516], [8.015, 6.134, 20.232], [9.971, 3.691, 21.549], [1.2, 2.531, 21.914], [6.209, 10.286, 19.906], [1.05, 5.352, 24.011], [9.802, 7.94, 25.097], [1.052, 3.978, 25.483], [1.051, 1.536, 25.529], [4.408, 3.311, 19.724], [2.802, 7.941, 25.103], [2.8, 1.219, 23.711], [7.677, 8.546, 17.499], [4.749, 1.2, 20.345], [9.801, 2.686, 25.11], [6.301, 2.685, 25.108], [4.404, 2.491, 21.89], [0.964, 1.432, 20.212], [8.05, 3.978, 25.485], [8.29, 7.557, 21.688], [2.8, 3.942, 23.527], [7.73, 5.814, 17.53], [1.107, 7.865, 20.952], [4.55, 0.103, 23.996], [1.046, 6.791, 25.532], [6.301, 1.219, 23.714], [8.06, 0.876, 19.748], [2.823, 3.855, 21.301], [8.051, 1.536, 25.531], [2.801, 9.153, 21.212], [0.933, 10.274, 21.759], [9.707, 4.895, 19.969], [6.565, 7.595, 19.907], [1.05, 9.231, 25.469], [0.911, 6.074, 19.847], [8.051, 0.106, 23.997], [5.084, 9.37, 17.165], [6.27, 5.14, 19.937], [6.34, 8.932, 21.394], [2.801, 2.685, 25.106], [2.877, 5.605, 19.995], [4.671, 1.402, 18.058], [4.465, 7.872, 21.413], [1.051, 5.594, 17.959], [10.494, 8.586, 16.942], [5.341, 9.657, 13.395], [1.806, 8.747, 13.069], [2.809, 0.408, 20.096], [9.255, 6.446, 12.741], [8.912, 3.321, 16.533], [4.614, 3.215, 17.989], [1.764, 4.472, 16.876], [7.493, 4.286, 16.635], [5.93, 5.864, 14.489], [9.282, 8.556, 18.167], [10.178, 0.69, 15.985], [5.87, 0.891, 15.43], [9.439, 1.91, 20.905], [10.098, 2.13, 16.98], [6.6, 7.201, 17.108], [2.814, 7.763, 16.324], [4.334, 5.604, 15.091], [2.655, 7.274, 13.503], [3.413, 8.879, 17.526], [3.479, 4.121, 17.11], [5.902, 0.442, 17.109], [1.665, 5.33, 15.342], [1.127, 2.882, 16.648], [6.248, 3.407, 17.459], [9.598, 7.254, 19.305], [7.452, 0.799, 17.795], [1.286, 9.59, 14.496], [2.881, 6.541, 15.076], [10.006, 1.572, 18.622], [0.861, 9.908, 16.137], [6.528, 7.284, 15.339]]}, "structure_after_r2SCAN": {"cell_angstrom": [10.5, 10.5, 31.0], "elements": "O O Si O Si O O O O O Si Si O O O O O O O Si O O Si O O O O O Si O O O O Si O Si O Si O O Si O O O Si O O O Si O Si Si Si Si Si O O O O O O O O O Si Si Si Si O Si O Si Hf O O O Hf Hf O O O O O O Hf Hf O O O O O O O O O O O O O O O Hf Hf O O Hf Hf O O Hf Hf O O O Hf O O Hf Hf Hf O Hf O O O O O Hf O O Hf Hf O Hf O O O O Hf Hf O O Hf Hf O O O O O O Ge O O O Ge Ge Ge Ge Ge O O O Ge Ge O O O Ge O Ge O O O O O O Ge O Ge O", "tags": "000100110111100000111011001101010000010101100100101111111100111110000000112212212121222121111221222222112111122221221122112121122211211112121112111111111111111111111111111111111111", "positions_angstrom": [[3.497, 2.172, 6.563], [4.709, 10.22, 8.89], [0.591, 2.062, 8.924], [7.48, 2.581, 9.592], [2.102, 1.363, 6.573], [1.678, 7.81, 5.465], [0.605, 2.106, 10.536], [3.603, 3.91, 12.407], [9.574, 1.588, 8.581], [8.424, 0.48, 10.827], [6.992, 4.035, 10.021], [9.484, 5.215, 11.663], [5.704, 3.814, 10.956], [1.025, 2.388, 5.907], [9.637, 4.157, 6.656], [4.038, 8.484, 6.117], [7.383, 0.137, 8.532], [5.687, 0.768, 6.723], [2.942, 9.656, 12.15], [4.703, 4.835, 11.692], [10.324, 5.902, 10.439], [10.448, 8.305, 9.198], [4.529, 1.045, 9.888], [8.096, 4.755, 10.949], [1.365, 6.654, 7.845], [8.922, 6.267, 8.276], [8.524, 7.765, 10.647], [2.347, 7.786, 10.107], [2.509, 8.99, 6.223], [8.565, 9.304, 12.837], [2.26, 10.498, 5.697], [3.36, 1.768, 10.772], [4.19, 7.248, 8.493], [8.236, 1.189, 9.4], [9.948, 6.637, 5.93], [6.011, 10.142, 7.864], [7.526, 5.428, 6.236], [3.876, 7.251, 10.068], [5.747, 3.474, 6.637], [5.27, 0.271, 11.137], [4.978, 2.168, 7.177], [0.321, 8.433, 11.976], [10.242, 3.919, 12.274], [4.911, 2.234, 8.82], [9.001, 5.64, 6.784], [4.806, 8.168, 11.026], [5.216, 6.1, 6.597], [1.629, 1.094, 8.121], [0.322, 2.39, 12.115], [0.963, 3.523, 8.284], [4.561, 9.497, 11.907], [9.511, 7.034, 9.567], [5.657, 0.65, 13.764], [3.298, 2.314, 12.331], [9.249, 8.01, 12.11], [3.972, 5.748, 10.596], [5.598, 5.786, 12.669], [1.761, 2.169, 12.838], [6.573, 4.87, 8.69], [2.074, 9.091, 7.775], [7.141, 1.001, 13.172], [4.418, 1.609, 13.278], [9.766, 1.34, 12.783], [6.758, 4.379, 14.869], [8.468, 0.404, 12.439], [6.244, 4.941, 7.083], [4.938, 7.596, 7.125], [1.471, 7.997, 8.771], [6.199, 8.6, 7.397], [1.042, 6.544, 6.246], [1.518, 5.007, 5.962], [0.704, 3.779, 6.682], [9.516, 8.55, 21.219], [6.393, 1.902, 20.275], [5.98, 6.135, 23.511], [9.48, 3.612, 23.321], [5.715, 3.523, 21.236], [7.73, 5.02, 23.803], [7.726, 8.899, 25.257], [4.789, 6.54, 17.669], [5.98, 3.611, 23.32], [7.691, 4.443, 21.623], [2.48, 6.134, 23.513], [1.96, 9.96, 17.105], [4.229, 5.021, 23.803], [0.728, -0.228, 23.789], [7.733, 6.46, 25.323], [7.776, 9.894, 21.531], [9.479, 0.892, 23.503], [3.008, 8.054, 19.018], [9.181, 9.465, 19.341], [1.438, 2.833, 19.443], [4.199, 4.84, 21.674], [4.227, 8.9, 25.261], [4.23, 6.459, 25.326], [0.734, 4.802, 21.579], [5.977, 8.863, 23.308], [4.228, 3.646, 25.272], [9.48, 6.138, 23.501], [4.228, 1.204, 25.318], [9.48, 8.866, 23.306], [5.98, 7.61, 24.894], [4.348, 6.267, 19.681], [4.288, 9.992, 21.664], [2.48, 8.861, 23.307], [7.708, 5.827, 19.972], [9.654, 3.399, 21.332], [0.889, 2.23, 21.707], [5.893, 9.993, 19.704], [0.729, 5.02, 23.802], [9.48, 7.608, 24.888], [0.73, 3.646, 25.274], [0.729, 1.204, 25.32], [4.09, 3.038, 19.543], [2.48, 7.609, 24.894], [2.479, 0.887, 23.502], [7.406, 8.336, 17.395], [4.435, 0.912, 20.152], [9.48, 2.354, 24.901], [5.979, 2.353, 24.9], [4.092, 2.188, 21.693], [0.668, 1.131, 20.015], [7.728, 3.646, 25.276], [8.03, 7.219, 21.447], [2.478, 3.61, 23.318], [7.421, 5.584, 17.462], [0.807, 7.556, 20.737], [4.228, -0.229, 23.788], [0.725, 6.459, 25.324], [5.979, 0.887, 23.505], [7.764, 0.583, 19.598], [2.508, 3.551, 21.101], [7.729, 1.204, 25.322], [2.484, 8.852, 21.016], [0.626, 9.959, 21.574], [9.398, 4.587, 19.731], [6.245, 7.306, 19.725], [0.728, 8.899, 25.26], [0.606, 5.763, 19.621], [7.729, -0.226, 23.788], [4.807, 9.149, 16.965], [5.943, 4.857, 19.731], [6.008, 8.64, 21.188], [2.479, 2.353, 24.898], [2.566, 5.309, 19.79], [4.386, 1.151, 17.896], [4.142, 7.566, 21.229], [0.774, 5.325, 17.722], [10.214, 8.348, 16.703], [5.291, 9.598, 13.352], [1.732, 8.67, 12.952], [2.505, 0.114, 19.916], [9.204, 6.463, 12.731], [8.633, 3.12, 16.445], [4.311, 2.963, 17.809], [1.493, 4.22, 16.623], [7.203, 4.067, 16.528], [5.733, 5.72, 14.389], [9.044, 8.307, 17.967], [9.89, 0.445, 15.818], [5.689, 0.812, 15.363], [9.138, 1.61, 20.72], [9.814, 1.895, 16.801], [6.322, 7.006, 17.009], [2.518, 7.544, 16.144], [4.127, 5.442, 14.95], [2.487, 7.134, 13.339], [3.146, 8.628, 17.354], [3.202, 3.854, 16.886], [5.643, 0.212, 16.98], [1.448, 5.101, 15.098], [0.825, 2.645, 16.39], [5.951, 3.173, 17.318], [9.326, 6.969, 19.067], [7.191, 0.558, 17.657], [1.19, 9.514, 14.368], [2.652, 6.335, 14.89], [9.747, 1.308, 18.429], [0.615, 9.702, 15.984], [6.34, 7.115, 15.246]]}, "run_times": ["melt and quench of 2 cells with the learned potential PET-MAD, 64 runs (180 atoms): 3,212 to 9,440 s each on 4 vCPUs (AMD EPYC, Intel Xeon).", "r²SCAN relaxation, 128 runs (180 atoms): 86 to 940 s each on 16 vCPUs (AMD EPYC, Intel Xeon).", "HSE06 single point, 4 runs (180 atoms): 495 to 1,134 s each on 16 vCPUs (AMD EPYC)."]}